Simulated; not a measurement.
{"formula": "BaPt2Ge", "space_group": "Pnma", "property": "Bader charges", "method": {"name": "r²SCAN, with Bader's analysis of the density", "program": "our DFT code", "known_error": "In our tests on over 100 crystals, our DFT code's and VASP's mean charges of an element differed by 0.01 e in the median, and by about 0.3 e at most, in perchlorates, where our DFT code's match a calculation with all the electrons."}, "notes": ["Sites are numbered by element in the order of the structure's list, and are given only where an element's atoms differ by 0.05 e or more.", "A Bader charge is not an oxidation state: in a salt it's usually smaller, and in an alloy it also counts how the atoms share the space.", "Our own script averages the atoms' charges, and gives any maximum of the density on a bond between two like atoms of a non-metal or metalloid to those atoms.", "Electrons between the atoms, as in an electride, count as an atom's unless the density has a maximum there.", "The values leave out spin–orbit coupling."], "values": {"mean_charges_e": {"Ba": 1.34, "Pt": -0.93, "Ge": 0.51}, "charges_of_unlike_sites_e": {"Pt1": -0.89, "Pt2": -0.96}, "mean_basin_volumes_Å3": {"Ba": 25.0, "Pt": 25.9, "Ge": 14.9}}, "structure": {"cell": {"a": 7.441, "b": 4.457, "c": 11.062}, "sites": [["Ba", "4c", 0.1415, 0.25, 0.1242], ["Pt", "4c", 0.1616, 0.25, 0.4244], ["Pt", "4c", 0.1674, 0.25, 0.8002], ["Ge", "4c", 0.4794, 0.25, 0.8828]], "relaxed_in": "r²SCAN", "starting_structure": "a calculated one from the Open Quantum Materials Database"}, "ground_state": {"method": "r²SCAN", "program": "our DFT code", "energy_above_hull_meV_per_atom": 10, "magnetic_order": "none"}, "run_times": {"this_property": ["Our DFT code, r²SCAN single point with Bader charges (16 atoms, 240 k-points): 31 s on 16 vCPUs (Intel Xeon)."]}}